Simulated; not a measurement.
{"formula": "ZnF2", "space_group": "P4_2/mnm", "property": "relaxed structure and ground state", "method": {"name": "r²SCAN+D3", "program": "dft", "in_general": "The crystal is relaxed with density functional theory in a plane-wave PAW code, using r²SCAN+D3, with spin. That is r²SCAN, a meta-GGA functional, with the D3(BJ) correction for dispersion forces. DFT starts from a learned potential's guess (PET-MAD or PET-OMat) where that lies near the starting structure, and from the starting structure too where the guess goes far. A few collinear magnetic orders are tried wherever a moment survives, and the relaxation keeps the starting symmetry unless such an order lowers it. All this is at 0 K, for perfectly ordered crystals, without zero-point energy, spin–orbit coupling or a Hubbard U. D3 adds an attraction between pairs of atoms, whose strength goes by their elements and their numbers of neighbours. It is used with Becke–Johnson damping and without its three-body term. D4 has one, but its pair terms differ too, since they depend on charges and have other fitted numbers. In the binding between layers, chains or molecules, that difference outweighed the triples in about half of 38 crystals that we compared. For some elements the pairs' strength can change abruptly with the number of neighbours, which put steps of up to 75 meV per atom in the energies of their measured crystals as we scaled the cells. Such steps turned up with Cr, Mn, Fe, Co, Ni, Ge, Mo, Tc, Ru, Pd, In, Sn, W, Re, Tl and Pb, though seldom with some of them."}, "structure": {"cell": {"a": 4.689, "c": 3.122}, "sites": [["Zn", "2a", 0, 0, 0], ["F", "4f", 0.303, 0.303, 0]], "relaxed_in": "r²SCAN+D3", "starting_structure": "a measured one from the Crystallography Open Database", "before_relaxation": {"space_group": "P4_2/mnm", "cell": {"a": 4.704, "c": 3.134}, "sites": [["Zn", "2a", 0, 0, 0], ["F", "4f", 0.3035, 0.3035, 0]]}}, "values": {"volume_Å3_per_atom": 11.44, "density_g_per_cm3": 5.0, "formation_energy_eV_per_atom": -2.587, "band_gap_eV": 4.28, "least_direct_gap_eV": 4.28, "magnetic_order": "none"}, "measured": ["Measured at 293 K: a = 4.704 Å and c = 3.134 Å (O'Toole and Streltsov, Acta Crystallographica B, 2001; COD 2103615). The relaxed volume is 1.0% smaller. In the measured cell, the relaxed fractional coordinates put every atom within 0.01 Å of its measured place."], "notes_on_the_results": {"notes": ["Relaxed ZnF₂: space group P4_2/mnm, 6 atoms in the primitive cell, 11.44 Å³ per atom, 5.00 g/cm³", "Neighbours: Zn has 6 F (2 at 2.01 and 4 at 2.04 Å) [ZnF₆ octahedron, angles 80 to 100°]. F has 3 Zn (1 at 2.01 and 2 at 2.04 Å). The shortest Zn–Zn distance is 3.12 Å.", "Formation energy: −2.587 eV per atom, from hcp Zn (space group P6_3/mmc) and F₂ molecules.", "Magnetism: no moments survive from a start with parallel spins.", "Band gap (r²SCAN+D3): 4.28 eV, direct, at Γ."]}, "run_times": {"this_calculation": ["r²SCAN+D3 single point, 2 runs (6 atoms): 4 s (512 k-points) and 5 s (128 k-points, spin-polarised) on 4 vCPUs (Intel Xeon).", "r²SCAN+D3 relaxation (6 atoms, 128 k-points, 6 steps): 7 s on 4 vCPUs (Intel Xeon).", "r²SCAN+D3 single point with band energies, 2 runs (6 atoms, 128 k-points): 2 s (bands at 23 k-points) and 3 s (bands at 108 k-points) on 4 vCPUs (Intel Xeon).", "s-dftd3, D3 dispersion energies at several volumes (6 atoms): 1 s on 4 vCPUs (AMD EPYC).", "Together these used 88 vCPU-seconds."]}}